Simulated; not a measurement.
{"formula": "PdAu4In2", "space_group": "Cmmm", "property": "band gap", "method": {"name": "HSE06, without phonons or spin–orbit coupling", "program": "dft", "known_error": "In our tests HSE06 closed several narrow gaps, of up to 0.3 eV, and an optical one of 0.75 eV. A zero can also be false where the real crystal has a lower symmetry."}, "values": {"band_gap_eV": 0.0, "band_gap_with_spin_orbit_eV": null}, "structure": {"cell": {"a": 7.721, "b": 8.688, "c": 4.032}, "sites": [["Pd", "2a", 0, 0, 0], ["Au", "4e", 0.25, 0.25, 0], ["Au", "4j", 0, 0.2531, 0.5], ["In", "4h", 0.2633, 0, 0.5]], "relaxed_in": "r²SCAN", "starting_structure": "a calculated one from the Alexandria database"}, "ground_state": {"method": "r²SCAN", "program": "dft", "energy_above_hull_meV_per_atom": 19, "band_gap_eV": 0.0, "band_gap_with_spin_orbit_eV": 0.0, "magnetic_order": "none"}, "notes_on_the_results": {"notes": ["HSE06 with spin–orbit coupling wasn't run, since so plain a metal would have no gap with it either."]}, "run_times": {"this_property": ["HSE06 single point with band energies (7 atoms, 147 k-points, bands at 9 k-points): 25 s on 16 vCPUs (AMD EPYC)."]}}